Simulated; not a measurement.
{"formula": "VIr2Zn2", "space_group": "Cmmm", "property": "magnetic ground state among collinear orders", "method": {"name": "r²SCAN", "program": "dft", "known_error": "On metals of V to Ni other than oxides and halides in our tests, it told rightly whether a magnet has a net moment or is an antiferromagnet in 82 of 96, made strong magnets' net moments 14% too large on average, and gave moments to 13 of 22 that have no magnetic order. Its competing phases and elements may have used any of our builds. Put on one zero, their energies agreed within 0.13 meV per atom in nine of ten, but about one magnetic run in fifty ended in another state."}, "notes": ["The moments are spins alone, and a site's is that within a sphere whose radius is about 0.4 of its atom's shortest bond.", "The values with spin–orbit coupling rest on a further run, with no atom moved and the spins started along c. All the others leave it out.", "Plain r²SCAN's moments in the antiferromagnetic metals that we tested were about right where the measured ones are large, but 1 to 2 μB too high where those are about 2 μB or less. Plain r²SCAN also gives moments, small or large, to many metals that have no magnetic order."], "caution": "Some of these results are doubtful; see the notes after them.", "structure": {"cell": {"a": 2.799, "b": 18.086, "c": 2.842}, "sites": [["V", "2a", 0, 0, 0], ["Ir", "4j", 0, 0.4082, 0.5], ["Zn", "4i", 0, 0.1886, 0]], "relaxed_in": "r²SCAN", "starting_structure": "a calculated one from the Alexandria database"}, "values": {"magnetic_order": "antiferromagnetic", "kind_of_order_is_decided_in_this_method": false, "net_moment_μB_per_formula_unit": 0.0, "site_moments_μB": {"V": [0.6, -0.6], "Ir": [0.03, -0.03]}, "with_spin_orbit": {"sizes_of_spin_moments_μB": {"V": 0.59}}, "without_it_on_the_same_k_points": {"sizes_of_spin_moments_μB": {"V": 0.61}}, "list_of_orders": [{"order": "parallel spins", "energy_meV_per_magnetic_atom": 0}, {"order": "the ground state's order (spins opposed in none of the V–V pairs at 2.80 Å, none at 2.84 Å and all at 9.16 Å)", "energy_meV_per_magnetic_atom": 1.0}, {"order": "spins opposed in half of the V–V pairs at 2.80 Å, none at 2.84 Å and 3/4 at 9.16 Å", "energy_meV_per_magnetic_atom": 6.4}, {"order": "spins opposed in none of the V–V pairs at 2.80 Å, half at 2.84 Å and none at 9.16 Å", "energy_meV_per_magnetic_atom": 13.6}]}, "ground_state": {"method": "r²SCAN", "program": "dft", "energy_above_hull_meV_per_atom": 65}, "notes_on_the_results": {"notes": ["By their coarse meshes of k-points, the list's energies can be several meV off.", "The magnetic order is undecided, since the lowest states are too close to rank with confidence. One of them has a net moment of 0.6 μB per formula unit, and the values are for another. Spins are parallel out to 8.97 Å, and opposed in all of the V–V pairs at 9.15 Å and in all at 9.58 Å. The spins form alternating (010) layers, 9.0 Å apart.", "This is the lowest state found from ten collinear starts. The list's distances and energies, per V, are from rougher runs with fewer k-points, on the structure relaxed from parallel spins. With the two compared states relaxed and with the full k-points, this state lies 1.2 meV per V below parallel spins. The list leaves out further states, from +20 up."]}}